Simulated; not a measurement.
{"formula": "Mo(SO4)2", "space_group": "P-1", "property": "Bader charges", "method": {"name": "r²SCAN+U+rVV10 (U = 2.7 eV on Mo), with Bader's analysis of the density", "program": "our DFT code", "known_error": "In our tests on over 100 crystals, our DFT code's and VASP's mean charges of an element differed by 0.01 e in the median, and by about 0.3 e at most, in perchlorates, where our DFT code's match a calculation with all the electrons."}, "notes": ["Sites are numbered by element in the order of the structure's list, and are given only where an element's atoms differ by 0.05 e or more.", "A Bader charge is not an oxidation state: in a salt it's usually smaller, and in an alloy it also counts how the atoms share the space.", "Our own script averages the atoms' charges, and gives any maximum of the density on a bond between two like atoms of a non-metal or metalloid to those atoms.", "The remaining notes are on the crystal's structure and ground state.", "r²SCAN+U+rVV10 can choose the wrong magnetic order, or give one to a crystal that really has none.", "With a U, an order of the d orbitals can distort a crystal far more than it really does."], "caution": "The crystal's structure or ground state is in some doubt; see the notes after the results.", "structure": {"cell": {"a": 4.739, "b": 5.677, "c": 5.852, "alpha": 66.71, "beta": 80.95, "gamma": 81.1}, "sites": [["Mo", "1a", 0, 0, 0], ["S", "2i", 0.3355, 0.1943, 0.2029], ["O", "2i", 0.2197, 0.3006, 0.9454], ["O", "2i", 0.2211, 0.9353, 0.3111], ["O", "2i", 0.2527, 0.3565, 0.339], ["O", "2i", 0.3432, 0.8486, 0.8365]], "relaxed_in": "r²SCAN+U+rVV10 (U = 2.7 eV on Mo)", "starting_structure": "a calculated one from the Alexandria database"}, "values": {"mean_charges_e": {"Mo": 2.43, "S": 4.02, "O": -1.31}, "charges_of_unlike_sites_e": {"O1": -1.26, "O2": -1.3, "O3": -1.33, "O4": -1.34}, "mean_basin_volumes_Å3": {"Mo": 11.8, "S": 3.6, "O": 15.1}}, "ground_state": {"method": "r²SCAN+U+rVV10", "program": "our DFT code", "energy_above_hull_meV_per_atom": 31, "magnetic_order": "ferromagnetic", "kind_of_order_is_decided_in_this_method": false}, "notes_on_the_results": {"notes": ["The remaining notes are on the crystal's structure and ground state.", "The crystal's relaxation began in space group C2/m with 11 atoms in the primitive cell, and didn't keep that symmetry.", "The magnetic order is undecided, since the lowest states are too close to rank with confidence.", "The gap depends on the order: in r²SCAN+U+rVV10 and on the same k-points, another state, with opposed spins and no net moment, has a gap that is 0.06 eV wider.", "The gap in r²SCAN+U+rVV10 may be too narrow, but a U on Mo or W can also open a gap in a crystal that is really a metal."]}, "run_times": {"this_property": ["Our DFT code, r²SCAN+U+rVV10 single point with Bader charges (11 atoms, 288 k-points, spin-polarised): 30 s on 16 vCPUs (AMD EPYC)."]}}